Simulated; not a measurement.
{"title": "Diffusion of Mn through Pd₂Si, as an interstitial", "series": ["Guests in Pd₂Si, between the sites", "Mn in silicides, between the sites"], "method": "Plane-wave PAW DFT in our DFT code, in a neutral periodic cell of the ideal crystal, of fixed size, at 0 K, with no zero-point energy or spin–orbit coupling. The learned potential PET-OMat-S 1.0 proposed starting structures, and gives none of the values. r²SCAN relaxed them with quicker settings: a 2×2×2 k-mesh, a smearing of 0.2 eV, coarser grids, larger cores for a host's late metals, and plane waves that fade out around 390 eV. r²SCAN's energies are single points at those structures, on a 6×6×5 mesh (interpolated from a coarser one) with that cutoff at 510 eV and a search for lower electronic and magnetic states, and are extrapolated from a smearing of 0.1 eV to none. PBEsol, RPBE and optB86b-vdW gave single points on the coarse mesh, with spin only where r²SCAN has moments and with those structures stretched to each one's own lattice, and take r²SCAN's correction for the mesh.", "search": "The potential found 12 forms and tried 65 paths between them. r²SCAN then made 24 relaxations, screened the saddles that could matter by single points, and made 18 climbing-image elastic bands, from bent starts. No saddle's vibrations were calculated. The search lets the guest push out a host atom that stays near, but adds no other defect to the ideal crystal. This is diffusion through the perfect lattice, while in a real film grain boundaries are often much faster.", "definitions": "The migration barrier is the highest saddle of the lowest path found on which the guest can travel without end, over the defect's lowest form. The highest saddle over the guest's own element is the solution energy plus the barrier. The guest comes from face-centred cubic Mn (not the measured α phase), begun antiferromagnetic, whose atoms' moments, in μB, are 3.7 in r²SCAN, 0.8 in PBEsol, 2.1 in RPBE and 1.3 in optB86b-vdW. A relaxation volume is by how much the defect would swell the crystal at a fixed shape (which the bulk modulus also assumes), and directions are on the conventional cell's three axes.", "known_errors": "Interstitials' barriers in compounds haven't been checked against measurements. In tests, a final mesh 1.6 times as dense moved 9 barriers by 0.01 eV on average (0.4% of their size, and 0.03 eV at most), and 21 vacancies' formation energies by 0.03 eV on average (1.4% of their size, and 0.13 eV at most). Cells of twice the size moved 14 barriers by 0.09 eV on average (3.0% of their size, and 0.39 eV at most), and 12 vacancies' formation energies by 0.07 eV on average (2.3% of their size, and 0.29 eV at most). VASP in our DFT code's place moved 7 barriers by 0.01 eV on average (0.3% of their size, and 0.02 eV at most), and 4 vacancies' formation energies by 0.01 eV on average (0.3% of their size, and 0.02 eV at most). The search can miss a lower path or form. Of 53 routes that a test searched again, twice as hard and with other potentials, 4 ended with a saddle or a resting form over 0.1 eV lower, and 2 with one that much higher, by up to 23% of the barrier. ", "host": {"name": "Pd₂Si", "structure": "Fe₂P type", "space_group": "P-62m (189)", "r²SCAN lattice constants, Å": [6.468, 6.468, 3.505], "r²SCAN bulk modulus, GPa": 194, "supercell": "108 sites, at least 11.2 Å from their images", "formation energy, eV per atom": {"r²SCAN": -0.69, "PBEsol": -0.76, "RPBE": -0.66, "optB86b-vdW": -0.67}, "r²SCAN mean Bader charges, e": {"Pd": -0.38, "Si": 0.77}, "r²SCAN chemical potentials, in eV from the pure elements'": {"Pd-rich": {"Pd": 0.0, "Si": -2.08}, "Si-rich": {"Pd": -1.04, "Si": 0.0}}}, "values": {"migration barrier, eV": {"r²SCAN": 2.98, "PBEsol": 3.22, "RPBE": 2.75, "optB86b-vdW": 2.98}, "solution energy, eV": {"r²SCAN": 0.19, "PBEsol": 1.08, "RPBE": 0.48, "optB86b-vdW": 0.87}, "highest saddle over the guest's own element, eV": {"r²SCAN": 3.18, "PBEsol": 4.3, "RPBE": 3.23, "optB86b-vdW": 3.85}, "directions": "That barrier is for travel within the (0 0 1) plane or any equivalent.", "migration barrier in all three dimensions (an upper bound), eV": {"r²SCAN": 3.46, "PBEsol": 3.35, "RPBE": 3.07, "optB86b-vdW": 3.18}, "agreement": "r²SCAN, PBEsol, RPBE and optB86b-vdW put the migration barrier from 2.75 to 3.22 eV, a spread of 16% of r²SCAN's value."}, "rates": {"about": "Each is log₁₀ of a rate in s⁻¹, as ν exp(−E/kT) with that functional's energy. ν is 3.4 THz, the frequency in a sine-shaped well of the limiting hop's r²SCAN height, length and mass. That leaves out the entropy and the number of equivalent hops, which can add two or more decades, and an error of 0.1 eV is 0.75 decades at 400 °C.", "one interstitial's passages over the highest saddle": {"100 °C": {"r²SCAN": -27.8, "PBEsol": -31.0, "RPBE": -24.6, "optB86b-vdW": -27.8}, "400 °C": {"r²SCAN": -9.8, "PBEsol": -11.6, "RPBE": -8.0, "optB86b-vdW": -9.8}, "800 °C": {"r²SCAN": -1.5, "PBEsol": -2.6, "RPBE": -0.4, "optB86b-vdW": -1.5}}}, "the lowest form, in r²SCAN": {"form": "The guest lies off the sites, 1.75 Å from the nearest. Empty or shared sites: Si (1.8 Å from the guest), Si (1.8 Å from the guest). An atom of Si (2.6 Å from the guest) lies off the sites, 2.38 Å from an atom of Pd. An atom of Si (2.6 Å from the guest) lies off the sites, 2.38 Å from an atom of Pd.", "guest's nearest atoms' distances, Å": {"Pd": [2.5, 2.51, 2.51, 2.88, 2.88, 2.88, 2.88, 2.88, 2.88], "Si": [2.61, 2.61]}, "guest's Bader charge, e": 0.83, "guest's Bader volume, Å³": 11.0, "guest's moment, μB": 4.07, "relaxation volume, Å³": 17.5, "atoms around the guest (x y z from it, Å)": "Pd 2.43 -0.61 0.00; Pd -0.68 2.41 0.00; Pd -1.75 -1.79 0.00; Si 0.00 0.00 -2.61; Si 0.00 0.00 2.61; Pd 0.77 -2.14 -1.76; Pd 0.77 -2.14 1.76; Pd -2.24 0.41 -1.75; Pd -2.24 0.41 1.76; Pd 1.47 1.74 -1.76; Pd 1.47 1.74 1.76"}, "the highest saddle, in r²SCAN": {"on a hop in which": "an atom of Si moves 3.56 Å, the guest moves 2.68 Å and an atom of Pd moves 1.89 Å", "guest's nearest atoms' distances, Å": {"Pd": [2.45, 2.51, 2.51, 2.52, 2.52, 3.17], "Si": [2.57]}, "guest's Bader charge, e": 0.89, "guest's Bader volume, Å³": 11.4, "guest's moment, μB": 4.14, "relaxation volume, Å³": 30.0, "atoms around the guest (x y z from it, Å)": "Pd 2.02 -1.38 0.00; Pd -0.22 -1.53 -1.97; Pd -0.22 -1.53 1.97; Pd -0.34 1.63 -1.89; Pd -0.34 1.63 1.89; Si -2.13 1.44 0.00; Pd -2.30 -2.18 0.00; Pd -2.76 0.05 -1.74; Pd -2.76 0.05 1.74; Pd 1.26 3.10 0.00; Si 2.18 1.89 -1.82; Si 2.18 1.89 1.82"}, "path": {"about": "Energies here are r²SCAN's with the quicker settings, over form A, which is the lowest with the final ones. These hops can be repeated without end, and each round advances the guest by 6.47 Å along [1 1 0] on average.", "forms": {"A": {"energy, eV": 0.0, "form": "The guest lies off the sites, 1.75 Å from the nearest. Empty or shared sites: Si (1.8 Å from the guest), Si (1.8 Å from the guest). An atom of Si (2.6 Å from the guest) lies off the sites, 2.38 Å from an atom of Pd. An atom of Si (2.6 Å from the guest) lies off the sites, 2.38 Å from an atom of Pd."}, "B": {"energy, eV": 0.35, "form": "The guest is on a site of Pd, 0.51 Å from its centre. An atom of Pd (2.4 Å from the guest) lies off the sites, 2.41 Å from an atom of Si."}, "C": {"energy, eV": 1.34, "form": "The guest is on a site of Si, 0.05 Å from its centre. Empty or shared sites: Si (4.1 Å from the guest), Si (4.1 Å from the guest). An atom of Si (3.6 Å from the guest) lies off the sites, 2.33 Å from an atom of Pd. An atom of Si (4.6 Å from the guest) lies off the sites, 2.35 Å from an atom of Pd. An atom of Si (4.7 Å from the guest) lies off the sites, 2.35 Å from an atom of Pd."}}, "hops": [{"from": "A", "to": "B", "in which": "the guest moves 1.5 Å and an atom of Pd moves 1.48 Å", "top, eV": 0.53}, {"from": "B", "to": "C", "in which": "an atom of Si moves 3.63 Å, the guest moves 2.65 Å, an atom of Pd moves 1.83 Å and an atom of Pd moves 1.03 Å", "top, eV": 2.58}, {"from": "C", "to": "B", "in which": "an atom of Si moves 3.56 Å, the guest moves 2.68 Å and an atom of Pd moves 1.89 Å", "top, eV": 3.01}, {"from": "B", "to": "A", "in which": "the guest moves 1.5 Å and an atom of Pd moves 1.48 Å", "top, eV": 0.53}]}, "run_times": ["r²SCAN relaxation of the perfect supercell, in our DFT code (108 atoms): 83 s on 16 vCPUs (AMD EPYC).", "r²SCAN single points at the full cutoff, on the fine mesh with a search for lower electronic states, and on the coarse mesh, in our DFT code, 4 runs (108 to 109 atoms): 27 to 33 s each on one H100.", "single points in PBEsol, RPBE, optB86b-vdW, in our DFT code, 2 runs (108 to 109 atoms): 16 to 63 s each on one H100.", "relaxations of a reference crystal or molecule in each functional, in our DFT code, 8 runs (1 to 9 atoms): 6 to 66 s each on 8 vCPUs (AMD EPYC, AMD EPYC 9755, Intel Xeon).", "a search for forms and paths with the learned potential PET-OMat-S 1.0, which only proposes structures, 2 runs (109 atoms): 973 to 1,427 s each on 8 vCPUs (AMD EPYC, Intel Xeon).", "a stretch of the search for the lowest path, which is many r²SCAN relaxations and elastic bands, in our DFT code (109 atoms): 1,279 s on one H100."]}